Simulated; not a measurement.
{"material": "amorphous SiO₂/largely crystalline HfO₂ with an oxide layer of 50% Nd and 50% Sc", "family": "dipole layers between amorphous silica and largely crystalline hafnia", "design": {"dopant": "Sc", "codopant": "Nd", "share": 50}, "added_cations_1e14_per_cm2": {"Nd": 3.63, "Sc": 3.63}, "method": "Learned potentials made this structure. NEP89 quenched the two films, and PET-MAD relaxed them, and then, with every mass set to 25 u, melted the middle of the stack at 5000 K, held it at 3200 K for 4.5 ps, cooled it to 1400 K in 9 ps and then to 100 K, and relaxed it. r²SCAN in our DFT code at 500 eV (PAW, Γ point, dipole correction) then relaxed it for up to 12 steps, towards 0.12 eV/Å. Atoms tagged 0 stayed where the potentials put them, and those tagged 2 moved as one body. The undoped stacks' and crystalline oxides' values were calculated beforehand in our DFT code, with the same PAW files. A threshold shift is the vacuum step of a blank, which is the same stack with a layer of HfO₂, less this stack's. The learned potential is poor for open 4f shells, so it melted La in place of Nd, and only the DFT relaxation tells the two apart. There Nd is trivalent, with its 4f electrons held in the core, so their levels are left out of the gap.", "check_against_measurements": "This method missed its check: for six elements, differences between mean shifts were 0.32 V off, where 0.25 was allowed and predicting no change gives 0.44. That supports a large change's direction, and not its size. The other quantities are unchecked. No measured shift was compared for Nd. Measured with Sc alone, in other stacks: −0.05 V for a whole film of its oxide, with fixed charge taken out (Adachi et al., ECS Transactions 11(4), 157, 2007).", "limits": "There is no silicon channel, gate metal or fixed charge, and the layer was put at the interface by hand. The potentials have no explicit long-range electrostatics. PET-MAD's energies favour large dipoles more than r²SCAN's do, so it probably exaggerates differences between layers. The slab's free faces can set its gap. The melt's height is fixed by an assumed volume for each oxide, which the added thickness mostly repeats.", "note": "This is one small glass. Its step scatters from glass to glass by 0.6 to 1.2 V, depending on the layer, so only the mean of many is a prediction. A state's shares are as our DFT code divides it among the atoms, and another division would give other shares.", "caution": "Some of these results are doubtful; see the notes after them.", "zero_of_the_shifts": "The blank only adds HfO₂ to HfO₂, which should shift nothing, yet its vacuum step lies 0.26 ± 0.05 V from that of the stack with no layer, for an unknown cause. So the zero of these shifts is unsure by about that much, and those from the blank were mostly more negative than the measured ones.", "threshold_shift_of_all_cells_V": {"mean": -0.433, "standard_error": 0.063, "cells": 128, "mean_from_the_stack_with_no_layer": -0.168}, "r2SCAN": {"vacuum_step_hafnia_less_silica_eV": -1.284, "slab_gap_eV": 4.034, "highest_filled_state_shares": {"O": 0.94, "Si": 0.02, "Hf": 0.02, "Nd": 0.0, "Sc": 0.02}, "lowest_empty_state_shares": {"O": 0.4, "Si": 0.0, "Hf": 0.6, "Nd": 0.0, "Sc": 0.0}, "threshold_shift_V": -0.719, "largest_force_left_eV_per_angstrom": 0.091, "dopants": {"Nd": {"effective_coordination_number": 6.7, "oxygen_bond_angstrom": 2.447, "share_of_its_oxygens_on_Si": 0.5, "share_of_its_oxygens_on_Hf": 0.58}, "Sc": {"effective_coordination_number": 5.12, "oxygen_bond_angstrom": 2.081, "share_of_its_oxygens_on_Si": 0.59, "share_of_its_oxygens_on_Hf": 0.41}}, "Si_O_Si_bridges": 41, "oxygens_on_one_Si": 14, "O_O_bonds": 0}, "structure_from_the_learned_potentials": {"cell_angstrom": [10.5, 10.5, 30.0], "elements": "O O Si O Si Si Si O O O O Si O O O O O O O Si O Si O Si O Si Si O O Si O Si O O O O O Si O O Si O Si Si O O Si O O O O Si Si O O O Si O Si O O O O O O O O Si O Si Si O Hf O O Hf O Hf O O Hf O Hf O O O O O Hf Hf O O Hf O O O O Hf O O Hf O O O O O O O Hf Hf O O O O Hf O Hf O Hf Hf O O Hf Hf Hf O O Hf O O Hf O Hf O O O O Hf O Hf O O O O O O O O Nd O Sc Nd O O Sc Nd O Nd O Sc O O Sc O", "tags": "01110001101101101001010101101101101111000100010111111011000110001001110122111111122221211221121121211211112212212122222112221121222221112211212111111111111111111111", "positions_angstrom": [[1.367, 3.552, 9.365], [1.061, 4.618, 11.779], [7.035, 4.578, 9.849], [9.5, 5.421, 13.252], [2.68, 0.043, 7.57], [1.785, 3.06, 7.868], [7.221, 2.867, 6.254], [4.2, 3.476, 11.916], [0.496, 9.144, 12.491], [1.906, 1.447, 7.802], [6.245, 9.472, 11.722], [4.628, 9.684, 12.033], [5.672, 4.278, 8.957], [8.688, 2.579, 12.894], [5.688, 4.654, 13.942], [3.459, 10.0, 8.916], [10.424, 6.15, 15.822], [0.466, 3.497, 6.943], [2.461, 7.602, 8.895], [8.316, 2.107, 16.512], [6.526, 1.433, 5.852], [0.181, 8.304, 13.905], [8.234, 2.994, 7.606], [7.57, 9.88, 10.882], [9.153, 5.465, 6.876], [4.613, 7.752, 14.064], [8.701, 2.321, 11.289], [6.089, 9.77, 7.086], [8.136, 0.834, 11.132], [3.486, 2.052, 12.396], [8.081, 5.749, 9.194], [10.361, 8.612, 11.082], [10.216, 2.43, 10.85], [5.876, 3.805, 6.466], [7.37, 2.604, 15.228], [8.732, 8.776, 11.17], [6.45, 4.914, 11.408], [1.1, 3.218, 10.916], [10.291, 7.312, 8.189], [7.688, 7.738, 7.664], [4.943, 3.433, 7.777], [10.488, 6.777, 18.846], [8.811, 6.591, 7.997], [9.366, 3.856, 6.723], [3.839, 0.305, 6.422], [3.816, 8.666, 11.039], [5.399, 0.698, 6.818], [2.1, 2.166, 11.574], [4.99, 2.583, 16.749], [6.244, 2.418, 12.819], [0.756, 8.771, 15.337], [0.312, 5.911, 12.371], [5.631, 3.904, 12.51], [5.242, 8.067, 8.876], [7.883, 3.278, 10.274], [5.126, 10.008, 16.959], [3.756, 8.474, 9.448], [8.5, 3.417, 5.334], [6.584, 8.789, 8.254], [4.255, 9.277, 13.559], [1.069, 6.826, 13.519], [1.533, 9.385, 7.273], [3.312, 3.668, 7.567], [7.314, 9.8, 9.302], [4.223, 0.721, 11.801], [0.505, 9.265, 9.666], [5.182, 1.82, 8.009], [7.478, 1.861, 13.734], [8.659, 3.436, 17.344], [9.483, 5.098, 14.956], [1.046, 8.33, 8.452], [10.481, 6.954, 11.158], [8.536, 9.699, 23.132], [5.038, 0.634, 24.659], [6.497, 1.216, 19.756], [1.583, 0.406, 18.972], [3.639, 6.687, 19.42], [0.121, 7.93, 17.113], [8.659, 1.76, 20.792], [10.196, 1.49, 18.859], [10.321, 2.939, 20.424], [10.284, 5.567, 22.85], [1.532, 4.448, 23.136], [3.286, 0.311, 22.847], [3.284, 5.558, 22.841], [7.502, 0.316, 14.047], [10.286, 0.316, 22.839], [2.169, 3.958, 16.128], [1.691, 5.633, 19.256], [6.786, 7.034, 24.232], [1.534, 0.633, 24.66], [6.274, 6.635, 19.453], [5.344, 1.085, 18.056], [1.532, 3.075, 24.61], [3.713, 1.343, 19.32], [1.516, 6.999, 20.769], [5.031, 3.076, 24.614], [6.911, 8.245, 20.445], [3.284, 3.032, 22.654], [5.952, 7.873, 15.048], [6.987, 2.967, 20.603], [8.533, 5.887, 24.666], [10.419, 9.413, 18.729], [1.556, 4.258, 21.0], [1.993, 6.682, 17.311], [8.601, 7.072, 20.538], [10.285, 8.29, 22.653], [6.785, 8.288, 22.649], [5.016, 5.132, 19.016], [10.286, 7.037, 24.238], [5.035, 5.885, 24.655], [6.626, 3.934, 18.893], [10.286, 3.04, 22.652], [8.608, 4.25, 20.877], [3.286, 7.032, 24.229], [3.285, 8.284, 22.645], [10.287, 1.783, 24.234], [6.787, 0.315, 22.842], [6.786, 1.781, 24.237], [3.165, 2.883, 20.539], [7.434, 1.038, 17.403], [8.536, 0.633, 24.66], [1.535, 9.698, 23.131], [3.286, 1.781, 24.238], [10.296, 8.132, 20.484], [5.025, 3.938, 20.956], [8.535, 8.328, 24.605], [3.135, 8.352, 20.521], [5.034, 8.326, 24.603], [8.537, 3.075, 24.607], [5.035, 4.444, 23.135], [6.786, 5.563, 22.844], [8.536, 4.45, 23.137], [1.871, 1.385, 17.219], [5.107, 6.96, 12.785], [7.225, 9.3, 18.813], [1.538, 8.327, 24.604], [5.037, 9.698, 23.131], [5.012, 9.076, 20.935], [8.467, 0.348, 19.33], [1.537, 5.886, 24.661], [1.498, 9.571, 20.969], [6.78, 3.036, 22.656], [5.204, 5.555, 17.073], [8.719, 7.771, 17.04], [3.313, 1.999, 13.982], [7.915, 5.376, 15.306], [3.188, 4.151, 18.98], [7.517, 9.423, 15.893], [9.078, 8.105, 14.008], [3.159, 2.305, 15.902], [8.456, 5.596, 18.586], [10.214, 3.72, 15.166], [2.784, 9.229, 18.704], [6.172, 4.311, 15.828], [7.295, 6.728, 13.203], [3.476, 7.121, 15.035], [4.199, 7.903, 17.2], [1.5, 1.725, 20.573], [0.309, 2.862, 16.949], [8.643, 9.58, 20.97], [0.266, 4.146, 18.773], [1.944, 5.801, 15.511], [9.635, 1.305, 16.148]]}, "structure_after_r2SCAN": {"cell_angstrom": [10.5, 10.5, 30.0], "elements": "O O Si O Si Si Si O O O O Si O O O O O O O Si O Si O Si O Si Si O O Si O Si O O O O O Si O O Si O Si Si O O Si O O O O Si Si O O O Si O Si O O O O O O O O Si O Si Si O Hf O O Hf O Hf O O Hf O Hf O O O O O Hf Hf O O Hf O O O O Hf O O Hf O O O O O O O Hf Hf O O O O Hf O Hf O Hf Hf O O Hf Hf Hf O O Hf O O Hf O Hf O O O O Hf O Hf O O O O O O O O Nd O Sc Nd O O Sc Nd O Nd O Sc O O Sc O", "tags": "01110001101101101001010101101101101111000100010111111011000110001001110122111111122221211221121121211211112212212122222112221121222221112211212111111111111111111111", "positions_angstrom": [[1.367, 3.552, 9.365], [0.951, 4.643, 11.722], [7.056, 4.586, 9.836], [9.514, 5.608, 13.254], [2.68, 0.043, 7.57], [1.785, 3.06, 7.868], [7.221, 2.867, 6.254], [4.349, 3.618, 11.966], [0.544, 9.244, 12.388], [1.906, 1.447, 7.802], [6.256, 9.598, 11.708], [4.642, 9.813, 11.952], [5.672, 4.278, 8.957], [8.864, 2.718, 12.734], [5.984, 4.826, 13.952], [3.459, 10.0, 8.916], [10.595, 6.529, 15.892], [0.466, 3.497, 6.943], [2.461, 7.602, 8.895], [8.882, 2.414, 16.278], [6.526, 1.433, 5.852], [0.295, 8.45, 13.814], [8.234, 2.994, 7.606], [7.582, 9.925, 10.87], [9.153, 5.465, 6.876], [4.747, 7.85, 13.85], [8.792, 2.333, 11.166], [6.089, 9.77, 7.086], [8.167, 0.87, 11.095], [3.622, 2.18, 12.37], [8.081, 5.749, 9.194], [10.347, 8.651, 11.052], [10.312, 2.302, 10.729], [5.876, 3.805, 6.466], [7.846, 2.93, 15.085], [8.719, 8.798, 11.188], [6.588, 4.972, 11.396], [1.111, 3.223, 10.911], [10.291, 7.312, 8.189], [7.688, 7.738, 7.664], [4.943, 3.433, 7.777], [10.993, 7.18, 18.701], [8.811, 6.591, 7.997], [9.366, 3.856, 6.723], [3.839, 0.305, 6.422], [3.814, 8.747, 11.023], [5.399, 0.698, 6.818], [2.188, 2.32, 11.643], [5.551, 2.728, 16.667], [6.395, 2.547, 12.869], [1.014, 9.024, 15.127], [0.321, 5.983, 12.324], [5.794, 4.033, 12.55], [5.242, 8.067, 8.876], [7.941, 3.288, 10.188], [5.595, 10.162, 16.756], [3.756, 8.474, 9.448], [8.5, 3.417, 5.334], [6.584, 8.789, 8.254], [4.279, 9.378, 13.465], [1.116, 6.928, 13.43], [1.533, 9.385, 7.273], [3.312, 3.668, 7.567], [7.314, 9.8, 9.302], [4.295, 0.859, 11.678], [0.505, 9.265, 9.666], [5.182, 1.82, 8.009], [7.718, 2.057, 13.682], [9.24, 3.738, 17.128], [9.743, 5.455, 14.967], [1.046, 8.33, 8.452], [10.478, 7.004, 11.106], [9.125, 10.186, 22.857], [5.627, 1.122, 24.384], [7.097, 1.771, 19.515], [2.105, 0.775, 18.805], [4.167, 7.135, 19.12], [0.522, 8.339, 16.976], [9.232, 2.26, 20.539], [10.767, 1.914, 18.621], [10.905, 3.405, 20.16], [10.872, 6.054, 22.575], [2.12, 4.935, 22.861], [3.875, 0.798, 22.572], [3.873, 6.046, 22.566], [7.754, 0.534, 14.062], [10.875, 0.803, 22.564], [2.704, 4.178, 16.025], [2.22, 6.052, 19.027], [7.374, 7.522, 23.957], [2.122, 1.12, 24.385], [6.834, 7.134, 19.116], [5.932, 1.186, 17.947], [2.12, 3.562, 24.335], [4.305, 1.664, 19.153], [2.091, 7.46, 20.532], [5.619, 3.564, 24.339], [7.432, 8.708, 20.181], [3.872, 3.52, 22.379], [6.103, 8.05, 14.839], [7.578, 3.512, 20.31], [9.122, 6.374, 24.391], [10.924, 9.842, 18.536], [2.127, 4.709, 20.748], [2.347, 6.992, 17.084], [9.109, 7.547, 20.298], [10.873, 8.777, 22.378], [7.373, 8.775, 22.374], [5.552, 5.609, 18.817], [10.874, 7.524, 23.963], [5.624, 6.372, 24.38], [7.191, 4.459, 18.556], [10.875, 3.527, 22.377], [9.199, 4.754, 20.576], [3.874, 7.519, 23.954], [3.874, 8.772, 22.37], [10.875, 2.27, 23.959], [7.375, 0.803, 22.567], [7.375, 2.268, 23.962], [3.756, 3.286, 20.273], [8.039, 1.292, 17.13], [9.125, 1.121, 24.385], [2.124, 10.186, 22.856], [3.874, 2.269, 23.963], [10.824, 8.551, 20.263], [5.622, 4.42, 20.682], [9.123, 8.816, 24.33], [3.689, 8.79, 20.237], [5.623, 8.814, 24.328], [9.126, 3.562, 24.332], [5.623, 4.931, 22.86], [7.375, 6.05, 22.569], [9.124, 4.938, 22.862], [2.39, 1.675, 17.054], [5.281, 7.075, 12.585], [7.535, 9.927, 18.64], [2.126, 8.814, 24.329], [5.625, 10.185, 22.856], [5.558, 9.544, 20.675], [9.021, 0.835, 19.112], [2.126, 6.373, 24.386], [2.086, 10.041, 20.708], [7.369, 3.524, 22.381], [5.525, 5.906, 16.865], [9.102, 8.24, 17.078], [3.567, 2.048, 13.95], [8.194, 5.656, 15.42], [3.75, 4.561, 18.757], [7.712, 9.579, 15.783], [9.201, 8.256, 14.024], [3.693, 2.521, 15.82], [8.984, 6.055, 18.312], [10.886, 4.33, 14.991], [3.26, 9.582, 18.413], [6.534, 4.488, 15.886], [7.419, 6.826, 13.23], [3.639, 7.172, 14.801], [4.444, 8.104, 16.848], [2.072, 2.192, 20.325], [0.868, 3.187, 16.756], [9.19, 10.044, 20.698], [0.829, 4.568, 18.508], [2.085, 5.905, 15.35], [10.243, 1.753, 15.815]]}, "notes_on_the_results": {"known_limit": "Where our DFT code holds a lanthanide's 4f shell in the core, it uses pslibrary's PAW files with an added f projector. That projector was set by agreement with VASP, so a repeat in VASP isn't wholly independent. "}, "run_times": ["melt and quench of 2 cells with the learned potential PET-MAD, 64 runs (164 atoms): 2,202 to 6,378 s each on 4 vCPUs (AMD EPYC, Intel Xeon).", "r²SCAN relaxation in our DFT code, 128 runs (164 atoms): 132 to 704 s each on 16 vCPUs (AMD EPYC, Intel Xeon).", "HSE06 single point in our DFT code, 4 runs (164 atoms): 435 to 778 s each on 16 vCPUs (AMD EPYC)."]}